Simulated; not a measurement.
{"formula": "RbNpBr6", "space_group": "C2/m", "property": "electric field gradients and quadrupole couplings", "method": {"name": "r²SCAN+rVV10", "program": "dft", "known_error": "In our tests on 74 crystals, none a known magnet or with a U, 83 quadrupole couplings lay typically 10% from the measured ones, but small ones can be far off, and in four salts with nearly degenerate d orbitals Fe's Mössbauer splittings were mostly 1.6 to 3 times too large."}, "notes": ["The gradients are for atoms at rest. Vzz is the tensor's principal value of largest size. A coupling is the size of eQVzz/h, for the isotope's tabulated quadrupole moment Q (Stone, IAEA, INDC(NDS)-0833, 2021). A site's number counts its element's sites in the structure's order.", "Spin–orbit coupling is left out, which can move the gradients at and beside Np. In our tests it moved some heavy elements' by next to nothing, and Bi's in Bi₂Se₃ by over half.", "The gradients are those of the magnetic state, whose order, uneven filling of the orbitals or slight distortion can give a site a gradient or an asymmetry that the structure's symmetry forbids. Where it makes a site's atoms differ, the largest is given. An NQR line leaves out the hyperfine field of that order, which would split it.", "The remaining notes are on the crystal's structure and ground state.", "A partly filled 5f shell has several states in r²SCAN, and a calculation can end in one that is up to 0.1 eV per atom above the lowest, with another gap and another ranking of the magnetic orders.", "The ground state's moments on neptunium are the spins alone, without the orbital moments that spin–orbit coupling brings. The real moments on neptunium, and their order, may be quite different, or they may vanish.", "r²SCAN puts the filled 5f levels of neptunium too high and the empty ones too low, so the real gap may be much wider than r²SCAN's, as it was by 1.5 to 2 eV in our tests of three dioxides.", "r²SCAN+rVV10 can choose the wrong magnetic order, or give one to a crystal that really has none."], "caution": "The crystal's structure or ground state is in some doubt; see the notes after the results.", "structure": {"cell": {"a": 8.609, "b": 10.35, "c": 6.68, "beta": 105.29}, "sites": [["Rb", "2a", 0, 0, 0], ["Np", "2d", 0, 0.5, 0.5], ["Br", "4i", 0.2118, 0, 0.5814], ["Br", "8j", 0.1096, 0.3192, 0.7889]], "relaxed_in": "r²SCAN+rVV10", "starting_structure": "a calculated one from the Alexandria database"}, "values": {"sites": {"Rb": {"Vzz_1e21_V_per_m2": -0.49, "asymmetry": 0.6, "isotope": "87Rb", "quadrupole_coupling_size_MHz": 1.58, "highest_NQR_line_MHz": 0.837}, "Np": {"Vzz_1e21_V_per_m2": null}, "Br1": {"Vzz_1e21_V_per_m2": 14.0, "asymmetry": 0.48, "Vzz_axis": "towards a neighbouring Np", "isotope": "79Br", "quadrupole_coupling_size_MHz": 104, "highest_NQR_line_MHz": 54.1}, "Br2": {"Vzz_1e21_V_per_m2": 14.2, "asymmetry": 0.47, "Vzz_axis": "towards a neighbouring Np", "isotope": "79Br", "quadrupole_coupling_size_MHz": 106, "highest_NQR_line_MHz": 54.8}}}, "ground_state": {"method": "r²SCAN+rVV10", "program": "dft", "energy_above_hull_meV_per_atom": 48, "magnetic_order": "antiferromagnetic"}, "notes_on_the_results": {"notes": ["In 10²¹ V/m², Vzz comes out as +7.04 (asymmetry 0.03) at Np. That isn't given as a value, since the f shell may be partly filled, and this calculation can't be relied on for which of its orbitals are filled.", "By Löwdin's projections, Br1's p orbital along the axis of Vzz holds 1.65 electrons, and the two across it 1.81 each on average; Br2's p orbital along the axis of Vzz holds 1.64 electrons, and the two across it 1.81 each on average. These counts move charge from anions to cations, so they compare only between sites with like neighbours, and to about 0.03 electron. In our tests an imbalance of under 0.2 electron followed the gradient poorly.", "The remaining notes are on the crystal's structure and ground state.", "The crystal's structure is within 0.1 Å of space group R-3m.", "The crystal's strongest bonds, judged by their lengths, formed layers before its relaxation, and now form a three-dimensional network."]}, "run_times": {"this_property": ["r²SCAN+rVV10 single point with electric field gradients (16 atoms, 72 k-points, spin-polarised): 52 s on 16 vCPUs (Intel Xeon).", "r²SCAN+rVV10 single point (16 atoms, 72 k-points, spin-polarised): 47 s on 16 vCPUs (Intel Xeon).", "Together these used 26 vCPU-minutes."]}}